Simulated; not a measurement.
{"formula": "Cu4AgZn5", "space_group": "P4/mmm", "property": "plasma frequency and Fermi velocity", "method": {"name": "r²SCAN", "program": "The DFT code and BoltzTraP2 26.3.1", "known_error": "In our tests on 28 metals, its plasma frequencies missed the measured ones by 13% in the median and were mostly too high, most of all in the magnets Fe and FeSn, at 1.7 and 2.6 times the measured."}, "notes": ["BoltzTraP2 interpolated the bands from 2604 irreducible k-points. The sums over the Fermi surface are at 300 K, without spin–orbit coupling. The plasma frequency is Drude's, unscreened. All electrons are taken to have one mean free path λ, which isn't calculated. Correlations that make electrons heavier are left out."], "structure": {"cell": {"a": 2.934, "c": 15.166}, "sites": [["Cu", "2g", 0, 0, 0.214], ["Cu", "2g", 0, 0, 0.4045], ["Ag", "1a", 0, 0, 0], ["Zn", "1d", 0.5, 0.5, 0.5], ["Zn", "2h", 0.5, 0.5, 0.1191], ["Zn", "2h", 0.5, 0.5, 0.3088]], "relaxed_in": "r²SCAN", "starting_structure": "a calculated one from the Alexandria database"}, "values": {"plasma_frequency_eV": 8.82, "rms_fermi_velocity_1e5_m_per_s": 12.9, "resistivity_times_mean_free_path_1e-16_ohm_m2": 8.33, "lowest_plasma_frequency_eV": 8.14, "highest_plasma_frequency_eV": 9.14, "resistivity_times_mean_free_path_along_best_axis_1e-16_ohm_m2": 7.65, "resistivity_times_mean_free_path_along_worst_axis_1e-16_ohm_m2": 10.1}, "ground_state": {"method": "r²SCAN", "program": "dft", "energy_above_hull_meV_per_atom": 14, "magnetic_order": "none"}, "notes_on_the_results": {"notes": ["The plasma frequency is 9.14 eV in the ab plane and 8.14 along c, with a root mean square of 8.82. On their own k-mesh, these sums have 0.23 states per eV and atom at the Fermi level.", "The resistivity times λ is 7.65 × 10⁻¹⁶ Ω m² in the ab plane and 10.1 along c, with a harmonic mean of 8.33."]}, "run_times": {"this_property": ["r²SCAN single point with band energies (10 atoms, 507 k-points, bands at 77 k-points): 19 s on 4 vCPUs (AMD EPYC).", "r²SCAN single point with band energies, 10 runs (10 atoms, 507 k-points): from 8 s (bands at 156 k-points) to 22 s (bands at 868 k-points) on 16 vCPUs (AMD EPYC), summing to 2.8 min.", "BoltzTraP2, band interpolation and Boltzmann transport, 5 runs (10 atoms, 6 bands): from 13 s (390 irreducible k-points) to 85 s (2,604 irreducible k-points) on 4 vCPUs (AMD EPYC), summing to 2.6 min.", "Together these used 57 vCPU-minutes."]}}